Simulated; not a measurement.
{"formula": "Cs2SrCd2S4", "space_group": "C2/m", "property": "band gap", "method": {"name": "HSE06, without phonons or spin–orbit coupling, but for the values that name the coupling", "program": "dft", "known_error": "In our tests on 150 semiconductors to which it gave 1 to 4 eV, HSE06 missed the measured gap by 0.3 eV on average, and was up to about 1 eV too narrow in ionic ones."}, "structure": {"cell": {"a": 16.247, "b": 4.286, "c": 8.155, "beta": 108.84}, "sites": [["Cs", "4i", 0.1272, 0, 0.5424], ["Sr", "2a", 0, 0, 0], ["Cd", "4i", 0.3302, 0, 0.0255], ["S", "4i", 0.2043, 0, 0.1656], ["S", "4i", 0.4788, 0, 0.2352]], "relaxed_in": "r²SCAN+rVV10", "starting_structure": "a calculated one from the Alexandria database"}, "values": {"band_gap_eV": 2.96, "gap_type": "direct", "valence_top_at": "Γ", "conduction_bottom_at": "Γ", "least_direct_gap_eV": 2.96, "band_gap_with_spin_orbit_eV": 2.94}, "ground_state": {"method": "r²SCAN+rVV10", "program": "dft", "energy_above_hull_meV_per_atom": 5, "band_gap_eV": 2.36, "magnetic_order": "none"}, "notes_on_the_results": {"notes": ["The gap with spin–orbit coupling is HSE06's, less the 0.02 eV that the coupling takes from the gap in r²SCAN on this structure."]}, "run_times": {"this_property": ["HSE06 single point with band energies (9 atoms, 36 k-points, bands at 3 k-points): 14 s on 16 vCPUs (AMD EPYC).", "r²SCAN single point, 2 runs (9 atoms): 5 s (36 k-points) and 11 s (160 k-points) on 4 vCPUs (AMD EPYC).", "r²SCAN single point with band energies, 2 runs (9 atoms, 36 k-points): 7 s (bands at 5 k-points) and 14 s (bands at 85 k-points) on 4 vCPUs (AMD EPYC).", "r²SCAN+SOC single point with band energies (9 atoms, 36 k-points, with a search for the band edges over many further k-points): 13 s on 16 vCPUs (Intel Xeon).", "Together these used 9.7 vCPU-minutes.", "Of these, the runs added for a study of the band edges with spin–orbit coupling (methods run: r²SCAN, r²SCAN+SOC) used 5.9 vCPU-minutes.", "A calculation may also rest on runs that weren't added for it."]}}